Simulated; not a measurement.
{"formula": "BaZn2Al2", "space_group": "I4/mmm", "property": "electric field gradients and quadrupole couplings", "method": {"name": "r²SCAN", "program": "dft", "known_error": "In our tests on 74 crystals, 83 quadrupole couplings of various elements lay typically 10% from the measured ones, and within 25% four times in five, though small ones can be far off."}, "notes": ["The gradients are for atoms at rest. Vzz is the tensor's principal value of largest size. A coupling is the size of eQVzz/h, for the isotope's tabulated quadrupole moment Q (Stone, IAEA, INDC(NDS)-0833, 2021)."], "caution": "Some of these results are doubtful; see the notes after them.", "structure": {"cell": {"a": 4.362, "c": 11.664}, "sites": [["Ba", "2a", 0, 0, 0], ["Zn", "4e", 0, 0, 0.3798], ["Al", "4d", 0, 0.5, 0.25]], "relaxed_in": "r²SCAN", "starting_structure": "a calculated one from the Open Quantum Materials Database"}, "values": {"sites": {"Ba": {"Vzz_1e21_V_per_m2": 2.73, "asymmetry": 0.0, "isotope": "137Ba", "quadrupole_coupling_size_MHz": 15.6, "highest_NQR_line_MHz": 7.78}, "Zn": {"Vzz_1e21_V_per_m2": 0.3, "asymmetry": 0.0, "isotope": "67Zn", "quadrupole_coupling_size_MHz": 0.882, "highest_NQR_line_MHz": 0.265}, "Al": {"Vzz_1e21_V_per_m2": -1.42, "asymmetry": 0.0, "Vzz_axis": "along c", "isotope": "27Al", "quadrupole_coupling_size_MHz": 5.03, "highest_NQR_line_MHz": 1.51}}}, "ground_state": {"method": "r²SCAN", "program": "dft", "energy_above_hull_meV_per_atom": 3, "magnetic_order": "none"}, "notes_on_the_results": {"notes": ["By Löwdin's projections, Al's p orbital along the axis of Vzz holds 0.98 electrons, and the two across it 0.79 each on average. These counts move charge from anions to cations, so they compare only between sites with like neighbours, and to about 0.03 electron. In our tests an imbalance of under 0.2 electron followed the gradient poorly.", "At Ba and Zn, a coarser mesh of k-points may change the gradient by up to a quarter, or by 0.04 × 10²¹ V/m² where it is small."]}, "run_times": {"this_property": ["r²SCAN single point with electric field gradients (5 atoms, 4,000 k-points): 9 s on 16 vCPUs (AMD EPYC).", "r²SCAN single point with electric field gradients (5 atoms, 1,728 k-points): 14 s on 4 vCPUs (AMD EPYC).", "r²SCAN single point (5 atoms, 864 k-points): 12 s on 4 vCPUs (AMD EPYC).", "Together these used 4.1 vCPU-minutes."]}}